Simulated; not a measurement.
{"formula": "Fe3Ir2", "space_group": "C2/m", "property": "electric field gradients and quadrupole couplings", "method": {"name": "r²SCAN", "program": "dft", "known_error": "These runs use the DFT code's usual PAW data, as the ground state did."}, "notes": ["The gradients are for atoms at rest. Vzz is the tensor's principal value of largest size. A coupling is the size of eQVzz/h, for the isotope's tabulated quadrupole moment Q (Stone, IAEA, INDC(NDS)-0833, 2021). A site's number counts its element's sites in the structure's order.", "Spin–orbit coupling is left out, which can move the gradients at and beside Ir. In our tests it moved some heavy elements' by next to nothing, and Bi's in Bi₂Se₃ by over half.", "The gradients are those of the magnetic state, whose order, uneven filling of the orbitals or slight distortion can give a site a gradient or an asymmetry that the structure's symmetry forbids. Where it makes a site's atoms differ, the largest is given. An NQR line leaves out the hyperfine field of that order, which would split it.", "The remaining notes are on the crystal's structure and ground state.", "r²SCAN puts the magnetic metals Cr, Fe and Co too low in energy beside many of their compounds, so one that has been made can seem unstable, most of all where that element is among its competing phases.", "r²SCAN can give a metal moments that are too large, or that the real one lacks, and can choose the wrong order."], "caution": "Some of these results are doubtful; see the notes after them.", "structure": {"cell": {"a": 8.169, "b": 3.747, "c": 5.831, "beta": 133.19}, "sites": [["Fe", "2a", 0, 0, 0], ["Fe", "4i", 0.1964, 0, 0.599], ["Ir", "4i", 0.4088, 0, 0.205]], "relaxed_in": "r²SCAN", "starting_structure": "a calculated one from the Alexandria database"}, "values": {"sites": {"Fe1": {"Vzz_1e21_V_per_m2": -1.73, "asymmetry": 0.26}, "Fe2": {"Vzz_1e21_V_per_m2": -1.43, "asymmetry": 0.84}, "Ir": {"Vzz_1e21_V_per_m2": -6.03, "asymmetry": 0.27, "Vzz_axis": "at 45° to its shortest bond (to Fe)", "isotope": "191Ir", "quadrupole_coupling_size_MHz": 119, "highest_NQR_line_MHz": 60.2}}}, "ground_state": {"method": "r²SCAN", "program": "dft", "energy_above_hull_meV_per_atom": 99, "magnetic_order": "antiferromagnetic"}, "notes_on_the_results": {"notes": ["By Löwdin's projections in the DFT code, Ir's d orbitals hold 8.08 electrons, and dxy + dx²−y² − (dxz + dyz)/2 − dz² is +0.02, with z along the axis of Vzz. These counts move charge from anions to cations, so they compare only between sites with like neighbours, and to about 0.03 electron. A positive imbalance makes Vzz more positive, but uneven p orbitals, which aren't counted, often outweigh it.", "The gradient at Ir is less sure than the known error says.", "At Fe1 and Fe2, a coarser mesh of k-points may change the gradient by up to a quarter, or by 0.04 × 10²¹ V/m² where it is small.", "Where the asymmetry is near 1, Vzz's sign and axis say little."]}, "run_times": {"this_property": ["r²SCAN single point with electric field gradients (10 atoms, 3,000 k-points, spin-polarised): 3.7 min on 16 vCPUs (Intel Xeon).", "r²SCAN single point with electric field gradients on a coarser k-mesh as a check (10 atoms, 1,536 k-points, spin-polarised): 96 s on 16 vCPUs (Intel Xeon).", "r²SCAN single point (10 atoms, 648 k-points, spin-polarised): 40 s on 16 vCPUs (AMD EPYC).", "Together these used 95 vCPU-minutes."]}}